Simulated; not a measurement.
{"formula": "Nb3TeBr3Cl4", "space_group": "P3m1", "property": "orbital make-up of the electronic states", "method": {"name": "r²SCAN+rVV10, with Löwdin's projections of the states", "program": "our DFT code", "known_error": "In our tests on 61 crystals, our DFT code and VASP agreed within 0.05 eV on a centre and 1 point on a share nine times in ten, but another choice of orbitals often changes a share by 10 to 60% of itself, and typically moves a centre by 0.1 eV, or by 0.3 for an early metal's d and 0.7 for a metal's p."}, "notes": ["Our DFT code projects the states on free atoms' orbitals, made orthogonal by Löwdin's method, and our own script averages over energy, so counts and shares are approximate.", "A shell's centre is the mean energy of the middle 80% of its filled states, over all its element's atoms, and its marks are the means around their 10% and 90% points. Its count includes its share of the bonds, so a formally empty shell has one too.", "Energies are from the valence-band top, and states are counted down to −17 eV. A shell may have gaps between its marks, so its centre is a mean and needn't be a level. Weight in a distant band can pull a mark far out, and the centre too.", "The shares of the highest filled and the lowest empty state are means over any states that are degenerate with them. Those within 0.3 eV can differ, since a flatter band nearby can outweigh that state.", "The rest of the states lies in shells that aren't named, such as most elements' outer s, or in no orbital, as between the atoms. Most metals' empty p shells aren't projected on, so their neighbours' counts and shares take in part of that weight.", "These states are calculated without spin–orbit coupling, which would split Br 4p and Te 5p."], "caution": "The crystal's structure or ground state is in some doubt; see the notes after the results.", "values": {"filled_shells": {"Nb 4d": {"electrons_per_atom": 4.0, "centre_eV": -2.52, "lower_mark_eV": null, "upper_mark_eV": -0.1}, "Te 5s": {"electrons_per_atom": 1.8, "centre_eV": -10.66, "lower_mark_eV": -10.8, "upper_mark_eV": -6.4}, "Te 5p": {"electrons_per_atom": 4.0, "centre_eV": -2.16, "lower_mark_eV": -4.6, "upper_mark_eV": -0.8}, "Br 4p": {"electrons_per_atom": 5.3, "centre_eV": -3.26, "lower_mark_eV": -5.0, "upper_mark_eV": -1.6}, "Cl 3p": {"electrons_per_atom": 5.3, "centre_eV": -4.55, "lower_mark_eV": -5.7, "upper_mark_eV": -2.8}}, "shares_within_0.3_eV_of_the_valence_band_top_percent": {"Nb 4d": 80, "Te 5p": 7, "Br 4p": 7, "Cl 3p": 4, "the rest": 2}, "shares_within_0.3_eV_of_the_conduction_band_bottom_percent": {"Nb 4d": 71, "Cl 3p": 17, "Br 4p": 6, "Te 5p": 1, "the rest": 4}, "shares_of_the_highest_filled_state_percent": {"Nb 4d": 78, "Br 4p": 8, "Te 5p": 6, "Cl 3p": 5, "the rest": 3}, "shares_of_the_lowest_empty_state_percent": {"Nb 4d": 73, "Cl 3p": 17, "Br 4p": 5, "Te 5p": 1, "the rest": 4}}, "structure": {"cell": {"a": 7.05, "c": 6.592}, "sites": [["Nb", "3d", 0.1373, 0.8627, 0], ["Te", "1a", 0, 0, 0.3191], ["Br", "3d", 0.5017, 0.4983, 0.2179], ["Cl", "1b", "1/3", "2/3", 0.8009], ["Cl", "3d", 0.8345, 0.1655, 0.7648]], "relaxed_in": "r²SCAN+rVV10", "starting_structure": "a calculated one, made by putting other elements into a structure from the Materials Project or the Crystallography Open Database and relaxing it with the learned potential PET-OMat"}, "ground_state": {"method": "r²SCAN+rVV10", "program": "our DFT code", "energy_above_hull_meV_per_atom": 15, "magnetic_order": "none"}, "notes_on_the_results": {"notes": ["Part of Nb 4d lies far down, among the s bands, which pull its lower mark down to −8.1 eV, so that isn't given as a value.", "The remaining notes are on the crystal's structure and ground state.", "At its size, the gap in r²SCAN+rVV10 is typically 20 to 40% too narrow, by our tests, and can be under half the real one."]}, "run_times": {"this_property": ["Our DFT code, r²SCAN+rVV10 single point with density of states (11 atoms, 5×5×5 k-mesh, 9×9×9 k-mesh for the density of states): 36 s on 16 vCPUs (Intel Xeon)."]}}